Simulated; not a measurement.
{"formula": "RbKEu2Bi2", "space_group": "P4mm", "property": "Mössbauer parameters", "of": {"nucleus": "151Eu"}, "method": {"name": "r²SCAN+rVV10", "program": "dft", "known_error": "In our tests its isomer shifts missed 26 measured ones by 1.3 mm/s on average, of a range of 14."}, "notes": ["The parameters are for atoms at rest. Velocities are for the γ ray of 21.54 keV. The coupling is eQVzz, for the ground level's tabulated quadrupole moment Q of +903 mb (Stone, IAEA, INDC(NDS)-0833, 2021).", "The isomer shift is against EuF₃, from the density at the nucleus by a straight line that is fitted to the measured shifts of 26 sites. It spreads the shifts of Eu(II) about half as widely again as they are measured. For Eu(III) it has held only in oxides and a fluoride. Beside Cl and Br, r²SCAN left that ion partly divalent, and its shift 4 mm/s too low. We haven't compared this nucleus's calculated couplings with measured ones.", "Spin–orbit coupling is left out, which can move the gradients at and beside Eu and Bi. In our tests it moved some heavy elements' by next to nothing, and Bi's in Bi₂Se₃ by over half.", "The gradients are those of the magnetic state, whose order, uneven filling of the orbitals or slight distortion can give a site a gradient or an asymmetry that the structure's symmetry forbids.", "The remaining notes are on the crystal's structure and ground state.", "r²SCAN can make the volume of a compound of divalent Eu 5% too small.", "r²SCAN puts europium's filled 4f states too high, so the real gap may be much wider than r²SCAN's.", "With spin–orbit coupling a gap in r²SCAN+rVV10 is usually too narrow, so it needn't be nearer the real one than the gap without.", "r²SCAN+rVV10 can choose the wrong magnetic order, or give one to a crystal that really has none."], "caution": "The crystal's structure or ground state is in some doubt; see the notes after the results.", "structure": {"cell": {"a": 5.51, "c": 8.652}, "sites": [["Rb", "1a", 0, 0, 0], ["K", "1b", 0.5, 0.5, 0.2622], ["Eu", "2c", 0.5, 0, 0.632], ["Bi", "1a", 0, 0, 0.4209], ["Bi", "1b", 0.5, 0.5, 0.8456]], "relaxed_in": "r²SCAN+rVV10", "starting_structure": "a calculated one from the Open Quantum Materials Database"}, "values": {"sites": {"Eu": {"isomer_shift_mm_per_s": -9.4, "quadrupole_coupling_mm_per_s": 4.44, "Vzz_1e21_V_per_m2": 3.53, "asymmetry": 0.03, "Vzz_axis": "along c"}}}, "ground_state": {"method": "r²SCAN+rVV10", "program": "dft", "energy_above_hull_meV_per_atom": 42, "magnetic_order": "ferromagnetic", "kind_of_order_is_decided_in_this_method": false}, "notes_on_the_results": {"notes": ["No hyperfine field is given, since in our tests at Eu and Gd its contact part was 3 to 8 times the whole measured field.", "The remaining notes are on the crystal's structure and ground state.", "The magnetic order is undecided, since the lowest states are too close to rank with confidence.", "The gap depends on the order: in r²SCAN+rVV10 and on the same k-points, another state, with opposed spins and no net moment, has a gap that is 0.10 eV wider."]}, "run_times": {"this_property": ["r²SCAN+rVV10 single point with electric field gradients (6 atoms, 256 k-points, spin-polarised): 1.7 min on 4 vCPUs (Intel Xeon)."]}}